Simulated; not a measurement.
{"formula": "Mg3(AsO4)2·8H2O", "space_group": "C2/m", "property": "band gap", "method": {"name": "HSE06, without phonons or spin–orbit coupling, but for the values that name the coupling", "program": "dft"}, "structure": {"cell": {"a": 10.208, "b": 13.061, "c": 4.712, "beta": 105.15}, "sites": [["Mg", "2a", 0, 0, 0], ["Mg", "4g", 0, 0.3831, 0], ["H", "8j", 0.0364, 0.2127, 0.2832], ["H", "8j", 0.1257, 0.2966, 0.489], ["H", "8j", 0.1228, 0.0817, 0.6418], ["H", "8j", 0.1872, 0.1308, 0.9525], ["As", "4i", 0.3158, 0, 0.3758], ["O", "4i", 0.149, 0, 0.3802], ["O", "4i", 0.4079, 0, 0.7285], ["O", "8j", 0.0976, 0.2704, 0.2863], ["O", "8j", 0.0987, 0.1142, 0.812], ["O", "8j", 0.1577, 0.3902, 0.7909]], "relaxed_in": "r²SCAN+rVV10", "starting_structure": "a guess, made by putting other elements into another crystal's structure, and relaxing or resizing it with learned potentials"}, "values": {"band_gap_eV": 6.35, "gap_type": "direct", "valence_top_at": "Γ", "conduction_bottom_at": "Γ", "least_direct_gap_eV": 6.35, "band_gap_with_spin_orbit_eV": 6.35}, "ground_state": {"method": "r²SCAN+rVV10", "program": "dft", "energy_above_hull_meV_per_atom": 0, "band_gap_eV": 5.06, "magnetic_order": "none"}, "notes_on_the_results": {"notes": ["Spin–orbit coupling doesn't change the gap in r²SCAN on this structure, and so is taken not to change HSE06's."], "on_the_method": {"known_error": "In our tests on 19 crystals other than halides to which it gave over 6 eV, HSE06 missed the measured gap, mostly an edge of absorption, by 0.65 eV on average, and was usually too narrow."}}, "run_times": {"this_property": ["HSE06 single point with band energies (37 atoms, 24 k-points, bands at 3 k-points): 29 s on 16 vCPUs (Intel Xeon).", "r²SCAN single point (37 atoms, 36 k-points): 7 s on 4 vCPUs (AMD EPYC).", "r²SCAN single point (37 atoms, 144 k-points): 13 s on 16 vCPUs (Intel Xeon).", "r²SCAN single point with band energies, 2 runs (37 atoms, 36 k-points): 7 s (bands at 5 k-points) and 13 s (bands at 91 k-points) on 16 vCPUs (Intel Xeon).", "r²SCAN+SOC single point with band energies (37 atoms, 36 k-points, with a search for the band edges over many further k-points): 25 s on 16 vCPUs (Intel Xeon).", "Together these used 24 vCPU-minutes.", "Of these, the runs added for a study of the band edges with spin–orbit coupling (methods run: r²SCAN, r²SCAN+SOC) used 16 vCPU-minutes.", "A calculation may also rest on runs that weren't added for it."]}}